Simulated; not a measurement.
{"formula": "Mn4Fe2P3", "space_group": "Amm2", "property": "plasma frequency and Fermi velocity", "method": {"name": "r²SCAN", "program": "The DFT code and BoltzTraP2 26.3.1", "known_error": "In our tests on 28 metals, its plasma frequencies missed the measured ones by 13% in the median and were mostly too high, most of all in the magnets Fe and FeSn, at 1.7 and 2.6 times the measured."}, "notes": ["BoltzTraP2 interpolated the bands from 312 irreducible k-points. The sums over the Fermi surface are at 300 K, without spin–orbit coupling. The plasma frequency is Drude's, unscreened. All electrons are taken to have one mean free path λ, which isn't calculated. Correlations that make electrons heavier are left out.", "These are the figures of the magnetic order that is given, and can change much with that order.", "The remaining notes are on the crystal's structure and ground state.", "r²SCAN puts the magnetic metals Cr, Fe and Co too low in energy beside many of their compounds, so one that has been made can seem unstable, most of all where that element is among its competing phases.", "r²SCAN can give a metal moments that are too large, or that the real one lacks, and can choose the wrong order.", "r²SCAN's large moments on Mn made several metals' volumes over 5% too large in our tests."], "structure": {"cell": {"a": 3.348, "b": 10.695, "c": 6.164}, "sites": [["Mn", "2a", 0, 0, 0], ["Mn", "2b", 0.5, 0, 0.3474], ["Mn", "4d", 0, 0.1313, 0.6113], ["Fe", "4e", 0.5, 0.2184, 0.9159], ["P", "2b", 0.5, 0, 0.7485], ["P", "4d", 0, 0.1629, 0.2306]], "relaxed_in": "r²SCAN", "starting_structure": "a calculated one from the Alexandria database"}, "values": {"plasma_frequency_eV": 2.48, "rms_fermi_velocity_1e5_m_per_s": 2.53, "resistivity_times_mean_free_path_1e-16_ohm_m2": 22.0, "lowest_plasma_frequency_eV": 2.3, "highest_plasma_frequency_eV": 2.69, "resistivity_times_mean_free_path_along_best_axis_1e-16_ohm_m2": 19.4, "resistivity_times_mean_free_path_along_worst_axis_1e-16_ohm_m2": 24.4, "spin_polarisation_of_current_percent": 30}, "ground_state": {"method": "r²SCAN", "program": "dft", "energy_above_hull_meV_per_atom": 89, "magnetic_order": "ferrimagnetic"}, "notes_on_the_results": {"notes": ["The plasma frequency is 2.69 eV along c, 2.42 along a and 2.30 along b, with a root mean square of 2.48.", "The resistivity times λ is 19.4 × 10⁻¹⁶ Ω m² along c, 22.8 along a and 24.4 along b, with a harmonic mean of 22.0.", "The mean plasma frequency is 1.99 eV for the majority spin and 1.47 eV for the minority spin, which add in squares. In these sums the two spins have 0.23 and 0.22 states per eV and atom, with root-mean-square velocities of 2.88 and 2.13 × 10⁵ m/s. With one relaxation time, the current's spin polarisation is 30%, in favour of the majority spin."]}, "run_times": {"this_property": ["r²SCAN single point with band energies, 3 runs (9 atoms, 792 k-points, spin-polarised): from 24 s (bands at 320 k-points) to 33 s (bands at 312 k-points) on 16 vCPUs, summing to 90 s.", "BoltzTraP2, band interpolation and Boltzmann transport, 2 runs (9 atoms, 8 bands): 4 s (129 irreducible k-points) and 5 s (312 irreducible k-points) on 4 vCPUs (AMD EPYC).", "Together these used 25 vCPU-minutes."]}}